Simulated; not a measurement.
{"fragment": "CH2CHCH2O", "formula": "C3H5O", "covered_by": "CO*, 9 in the cell, or 5.7 a nm²", "face": "Rh(111)", "about": "Part of a network of reactions for the thermal atomic layer deposition of Rh on itself. The slab was cut from the crystal at rev-vdW-DF2's lattice (a = 3.811 Å), and is 6.6 Å thick, with its lowest 50% of atoms held. In rev-vdW-DF2's tests of this slab with Cl, CO and an adatom, a finer k-mesh than the energies' moved an energy of adsorption by up to 0.01 eV (0.6%), a wider cell (where the site was the same) by 0.04 eV (2.1%), and more held layers by 0.06 eV (3.0%), where the percentages are of those energies' mean size. The clean slab has no moment in rev-vdW-DF2, but r²SCAN+rVV10 has a magnetic state that is 3 meV an atom lower, which isn't used.", "method": "Plane-wave PAW DFT in our DFT code. rev-vdW-DF2 made the structures and vibrations, from starts that learned potentials proposed, and r²SCAN+rVV10, optB88-vdW and RPBE are single points on those structures. optB88-vdW is close kin to rev-vdW-DF2, so their agreement shows little. RPBE has no dispersion, so it binds large fragments too weakly, to the slab and to each other. A star marks what is adsorbed. Energies are electronic, with no zero-point energy unless they say so. PET-MAD ran with D3 dispersion. The slab is Rh100, with its lowest 50 atoms held, in a cell of 1.57 nm² by 22.5 Å, with a dipole correction. Its k-mesh is 2×2 shifted for structures and 3×3 for energies, which are extrapolated from a Gaussian smearing of 0.2 eV. Each energy had a search for lower electronic states. rev-vdW-DF2's also tested for a magnet, and the other methods have spin only where it found one. In a bond or a structure the slab's atoms are marked (s) and the layer's (l), and z is from the slab's highest atom under the layer alone. Atoms count as bonded within 1.22 times the sum of their covalent radii plus 0.1 Å, and hollows of different stacking aren't told apart. Wavenumbers are with the slab held still, so by the reduced mass the stretch of a bond to one of its atoms is too low, by up to about half where that atom is much the lighter. The layer is held still too, so the stretch of a heavy atom's bond to one of its light atoms can be several times too low. The layer's copies are spectators, and whatever the equation names is added to them. Every structure has that same count, which stay whole on the slab but are arranged anew, and its energy is taken against the layer alone, as its own search arranged it, which needn't be the lowest way. What is added can squeeze the spectators into the rest of a small cell, which can cost more than on a wide face at this coverage. Only a metal atom that is added, bare or in a complex, may bond to spectators, and not if one of its ligands is their like. Any other bond to one counts as another species, and so as another step. Whether such a layer would form, or last at a process's temperature, isn't tested here.", "the_layer_alone_in_rev-vdW-DF2": {"copies_by_their_bonds": {"C to 3 Rh": 9}}, "known_errors": ["Against 9 binding energies of H, O and small molecules on Ru, Rh and Ir, derived from measurements, the mean absolute error was 0.33 eV (29% of the mean size) in rev-vdW-DF2, 0.49 (43%) in r²SCAN+rVV10, 0.33 (29%) in optB88-vdW and 0.29 (25%) in RPBE. In rev-vdW-DF2, all of them were too strong. RPBE's error is mostly that of NH₃ and two alkanes, which it binds too weakly or not at all. In rev-vdW-DF2, 7 differences between them of over 0.2 eV (0.61 on average) were 25% off, and 100% had the right sign. So rev-vdW-DF2 missed our pass mark (0.2 eV and 25%, with differences under 50% off and 85% right in sign). Trends between faces are barely tested. No measured case had a halogen, a precursor or a large ligand, or was on Mo or a compound.", "That check is of clean faces. Among spectators only two values were checked, water's binding among O on Ru and CO's barrier to burning among O on Rh (with 0.44 of a layer, against the measured 0.5), and the mean absolute error was 0.18 eV (20% of the mean size) in rev-vdW-DF2, 0.33 (37%) in r²SCAN+rVV10, 0.18 (21%) in optB88-vdW and 0.27 (30%) in RPBE. These are too few for a pass.", "A lower arrangement may exist. A fragment that is no step's reactant has seldom had such a start.", "Of 161 random states and tops on covered faces, a search twice as long from another seed found one lower by over 0.1 eV for 29 (18%), by 1.12 eV at most, and only a higher one for 25. It found one for 1 of the 2 that had none.", "In 14 random cases with no spin in the narrower cells, VASP's r²SCAN+rVV10 gave the saddles' heights over their two ends within 0.008 eV of this program's on average (1.0% of their mean size), and 0.04 eV at worst."], "search": "The learned potential PET-MAD relaxed 56 starts, and then 32 changes to the lowest. Some were set aside, as it broke up (11 starts). Another learned potential relaxed the lowest again. DFT relaxed 4 of the proposed structures.", "reaction": "3 CH4(g) + H2O(g) → CH2CHCH2O* + 4.5 H2(g)", "its_energy_eV": {"covered": {"rev-vdW-DF2": 2.39, "r²SCAN+rVV10": 2.48, "optB88-vdW": 2.27, "RPBE": 4.22, "range": "1.95 eV, 69% of their mean size (0.21 eV without RPBE)", "signs": "agree"}, "clean": {"rev-vdW-DF2": 2.63, "r²SCAN+rVV10": 2.73, "optB88-vdW": 2.57, "RPBE": 4.25}}, "rise_from_the_clean_face_eV": {"rev-vdW-DF2": -0.24, "r²SCAN+rVV10": -0.25, "optB88-vdW": -0.3, "RPBE": -0.03, "range": "0.27 eV, 132% of their mean size (0.06 eV without RPBE)", "signs": "too near zero to tell"}, "in_rev-vdW-DF2": {"bonded": "C to 1 Rh (×2); O to 2 Rh", "bonded_on_the_clean_face": "C to 1 Rh (×2); O to 2 Rh", "bonds_to_the_slab_Å": {"C1–Rh(s)": [2.23], "C4–Rh(s)": [2.2], "O9–Rh(s)": [2.08, 2.1]}, "own_bonds_Å": {"C1–H2": 1.09, "C1–H3": 1.09, "C1–C4": 1.41, "C4–H5": 1.09, "C4–C6": 1.51, "C6–H7": 1.1, "C6–H8": 1.1, "C6–O9": 1.45}, "bader_charge_e": -0.29, "bader_charges_e": {"C1": -0.1, "H2": 0.07, "H3": 0.07, "C4": -0.08, "H5": 0.07, "C6": 0.45, "H7": 0.07, "H8": 0.06, "O9": -0.91}, "work_function_eV": {"the_layer_alone": 6.86, "with_it": 6.38}, "wavenumbers_cm-1": "107 120 129 271 287 354 386 407 530 745 855 892 910 945 960 1122 1191 1221 1300 1363 1427 1459 2932 2981 3014 3046 3101", "to_the_nearest_spectators_Å": ["H5–O(l) 2.47", "H2–O(l) 2.63", "H3–O(l) 3.07"], "structure_Å": "C1 0.00 0.00 2.17; H2 0.65 -0.84 2.42; H3 -1.06 -0.17 2.36; C4 0.51 1.31 2.19; H5 -0.19 2.13 2.37; C6 1.94 1.60 2.57; H7 1.98 2.39 3.34; H8 2.46 0.70 2.95; O9 2.71 2.10 1.44; Rh(s) 0.30 0.72 0.08; Rh(s) 3.02 0.77 -0.14; Rh(s) 1.71 3.04 -0.13; O(l) -1.00 4.46 2.57; O(l) 2.87 -2.25 2.57; O(l) -3.64 1.50 2.47"}, "notes": ["Some of the clean face's values are from a cell of another width."], "run_times": ["a search for a fragment's layers with the learned potential PET-MAD (162 atoms): 3,281 s on 16 vCPUs (AMD EPYC).", "anneals by molecular dynamics, and relaxations with a learned potential, and not DFT (118 atoms): 119 s on one shared H100.", "relaxations with a learned potential, and not DFT, 2 runs (118 to 127 atoms): 2 s each on one shared H100.", "rev-vdW-DF2 relaxation of a slab in our DFT code, 8 runs (118 to 127 atoms): 148 to 1,410 s each on 16 vCPUs (AMD EPYC, Intel Xeon).", "rev-vdW-DF2 single point on a slab in our DFT code, with a search for lower electronic states, 3 runs (118 to 127 atoms): 151 to 960 s each on 16 vCPUs (AMD EPYC, Intel Xeon).", "a search for a fragment's poses with the learned potential PET-MAD (109 atoms): 906 s on 16 vCPUs (Intel Xeon).", "a search for a fragment's poses among spectators with the learned potential PET-MAD (127 atoms): 518 s on 16 vCPUs (Intel Xeon).", "a run of our DFT code that needed more memory (118 atoms): 938 s on 16 vCPUs (AMD EPYC).", "rev-vdW-DF2 single point on a slab in our DFT code, with a search for lower electronic states (118 atoms): 984 s on 32 vCPUs (Intel Xeon).", "r²SCAN+rVV10 single point on a slab in our DFT code, with a search for lower electronic states, 2 runs (118 to 127 atoms): 1,158 to 1,737 s each on 16 vCPUs (Intel Xeon).", "optB88-vdW single point on a slab in our DFT code, with a search for lower electronic states, 2 runs (118 to 127 atoms): 86 to 160 s each on 16 vCPUs (AMD EPYC, Intel Xeon).", "RPBE single point on a slab in our DFT code, with a search for lower electronic states, 2 runs (118 to 127 atoms): 127 to 252 s each on 16 vCPUs (Intel Xeon).", "rev-vdW-DF2 force constants of an adsorbate by finite differences in our DFT code, 2 runs (127 atoms): 926 to 1,198 s each on 16 vCPUs (AMD EPYC)."]}